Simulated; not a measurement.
{"formula": "Mg2Mn3O8", "space_group": "P6_3mc", "property": "orbital make-up of the electronic states", "method": {"name": "r²SCAN+U (U = 1.7 eV on Mn), with Löwdin's projections of the states", "program": "our DFT code", "known_error": "In our tests on eleven compounds of Cr to Ni, VASP's U, which acts on other orbitals than our DFT code's, gave the d states 1 to 9 points more of the valence edge, in one made the lowest empty state another band's, and moved the d states' centre up by up to 0.4 eV and the anion's p down by up to 0.6 in the five where those were compared, while another choice of orbitals often changes a share by 10 to 60% of itself."}, "notes": ["Our DFT code projects the states on free atoms' orbitals, made orthogonal by Löwdin's method, and our own script averages over energy, so counts and shares are approximate.", "A shell's centre is the mean energy of the middle 80% of its filled states, over all its element's atoms, and its marks are the means around their 10% and 90% points. Its count includes its share of the bonds, so a formally empty shell has one too.", "What a shell has below the lowest energy that is counted, as in the 2s bands of N, O and F, is left out, so its count can be short.", "Energies are from the valence-band top, and states are counted down to −12 eV. A shell may have gaps between its marks, so its centre is a mean and needn't be a level. Weight in a distant band can pull a mark far out, and the centre too.", "The U lowers the filled states of the shell that it acts on and raises the empty ones, so these figures depend on its size.", "The shares of the highest filled and the lowest empty state are means over any states that are degenerate with them. Those within 0.3 eV can differ, since a flatter band nearby can outweigh that state.", "The rest of the states lies in shells that aren't named, such as most elements' outer s, or in no orbital, as between the atoms. Most metals' empty p shells aren't projected on, so their neighbours' counts and shares take in part of that weight.", "The remaining notes are on the crystal's structure and ground state.", "In our tests on oxides, the gap in r²SCAN with a U missed measured ones by 0.5 eV on average, and was about as often too wide as too narrow.", "r²SCAN+U can choose the wrong magnetic order, or give one to a crystal that really has none."], "values": {"filled_shells": {"Mn 3d": {"electrons_per_atom": 4.8, "centre_eV": -4.08, "lower_mark_eV": -6.1, "upper_mark_eV": -1.6}, "O 2p": {"electrons_per_atom": 5.1, "centre_eV": -2.97, "lower_mark_eV": -5.4, "upper_mark_eV": -0.7}}, "shares_within_0.3_eV_of_the_valence_band_top_percent": {"O 2p": 83, "Mn 3d": 15, "the rest": 2}, "shares_within_0.3_eV_of_the_conduction_band_bottom_percent": {"Mn 3d": 55, "O 2p": 36, "the rest": 9}, "shares_of_the_highest_filled_state_percent": {"O 2p": 89, "Mn 3d": 10, "the rest": 1}, "shares_of_the_lowest_empty_state_percent": {"Mn 3d": 56, "O 2p": 32, "the rest": 12}, "other_spins_edge_below_the_valence_band_top_eV": 0.35, "other_spins_edge_above_the_conduction_band_bottom_eV": 0.63, "top_and_bottom_have_opposite_spins": false}, "structure": {"cell": {"a": 5.751, "c": 9.254}, "sites": [["Mg", "2b", "1/3", "2/3", 0], ["Mg", "2b", "1/3", "2/3", 0.3952], ["Mn", "6c", 0.1638, 0.8362, 0.675], ["O", "2a", 0, 0, 0.0694], ["O", "2b", "1/3", "2/3", 0.7836], ["O", "6c", 0.159, 0.841, 0.277], ["O", "6c", 0.4816, 0.5184, 0.5573]], "relaxed_in": "r²SCAN+U (U = 1.7 eV on Mn)", "starting_structure": "a calculated one from the Materials Project"}, "ground_state": {"method": "r²SCAN+U", "program": "our DFT code", "energy_above_hull_meV_per_atom": 21, "magnetic_order": "ferromagnetic"}, "notes_on_the_results": {"notes": ["The remaining notes are on the crystal's structure and ground state.", "The crystal lies 21 meV per atom above another structure of this formula, one built by analogy with a form of Ca₂Pt₃O₈, in space group R-3m."]}, "run_times": {"this_property": ["Our DFT code, r²SCAN+U single point with density of states (26 atoms, 75 k-points, 726-point k-mesh for the density of states, spin-polarised): 58 s on 16 vCPUs (AMD EPYC)."]}}